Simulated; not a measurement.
{"formula": "U(PO4)F2", "space_group": "Pmmn", "property": "refractive index and optical absorption", "method": {"name": "r²SCAN+rVV10 by independent particles, moved to HSE06's gap, without excitons, local fields, phonons or spin–orbit coupling", "program": "dft", "known_error": "We have no test on magnets, and in our tests on 54 other crystals with direct gaps over 1.2 eV, it missed the refractive index measured below the gap by 3% on average."}, "notes": ["Spin–orbit coupling, which is left out, splits a partly filled f shell, and may change the gap and this spectrum markedly.", "The onsets share the error of HSE06's gap. We have no test on such magnets, and in our tests on four magnetic dioxides of actinides HSE06 missed the measured gap by 0.3 eV on average.", "The remaining notes are on the crystal's structure and ground state.", "A partly filled 5f shell has several states in r²SCAN, and a calculation can end in one that is up to 0.1 eV per atom above the lowest, with another gap and another ranking of the magnetic orders.", "The ground state's moments on uranium are the spins alone, without the orbital moments that spin–orbit coupling brings. The real moments on uranium, and their order, may be quite different, or they may vanish.", "r²SCAN puts the filled 5f levels of uranium too high and the empty ones too low, so the real gap may be much wider than r²SCAN's, as it was by 1.5 to 2 eV in our tests of three dioxides.", "With spin–orbit coupling a gap in r²SCAN+rVV10 is usually too narrow, so it needn't be nearer the real one than the gap without.", "r²SCAN+rVV10 can choose the wrong magnetic order, or give one to a crystal that really has none."], "caution": "The crystal's structure or ground state is in some doubt; see the notes after the results.", "structure": {"origin_choice": 2, "cell": {"a": 5.6, "b": 6.859, "c": 7.048}, "sites": [["U", "2a", 0.25, 0.25, 0.2438], ["P", "2b", 0.25, 0.75, 0.0975], ["O", "4e", 0.25, 0.567, 0.2208], ["O", "4f", 0.5255, 0.25, 0.0291], ["F", "4f", -0.0031, 0.25, 0.4473]], "relaxed_in": "r²SCAN+rVV10", "starting_structure": "a calculated one from the Alexandria database"}, "values": {"refractive_index_at_long_wavelengths": 1.62, "electronic_permittivity": 2.62, "refractive_index_at_589_nm": 1.64, "refractive_index_at_589_nm_by_polarisation": {"along a": 1.64, "along b": 1.64, "along c": 1.63}, "birefringence_at_long_wavelengths": 0.01, "birefringence_at_589_nm": 0.012, "abbe_number": 43, "onset_of_direct_absorption_at_1_per_μm_eV": 5.79, "onset_above_band_gap_eV": 1.66, "onset_of_direct_absorption_at_10_per_μm_eV": 5.85, "direct_absorption_at_589_nm_per_μm": 0, "efficiency_of_an_ideal_solar_cell_0.5_μm_thick_by_direct_absorption_percent": 0.0}, "ground_state": {"method": "r²SCAN+rVV10", "program": "dft", "energy_above_hull_meV_per_atom": 0, "magnetic_order": "antiferromagnetic", "kind_of_order_is_decided_in_this_method": false}, "notes_on_the_results": {"notes": ["Every transition is moved up by 2.24 eV, which makes the least direct gap 4.13 eV, as in HSE06. That is also its band gap.", "The transition across r²SCAN+rVV10's least direct gap is forbidden or nearly so: its Kane energy 2|p|²/m is under 0.01 eV. No transition at that point up to 3.0 eV higher has a mean Kane energy of 1 eV.", "Direct absorption that is under 1 per μm, but can still matter in a thick piece, begins at the least direct gap of 4.13 eV.", "The polarisations' onsets lie close together: their spread, from where one reaches 1 per μm to where all do, is 0.06 eV.", "Up to 11 eV, the mean ε₂, smoothed by 0.1 eV, has peaks of 2.7 at 6.1 eV and 2.2 at 8.7 eV.", "The shift exceeds the gap that it corrects, so the strength of the absorption near the edge is uncertain. Where that absorption is strong, the index is uncertain too, even at long wavelengths. In a magnet one shift for all transitions is crude, and those within an ion's own shell, which colour many such crystals, are missing. Local fields would lower the index and the absorption most for light polarised perpendicular to its layers. In our tests on four layered semiconductors, that index less the one within the layers was 0.2 to 0.6 too high, so a large birefringence may be half the real one, and a small one many times too small or of the wrong sign. With uranium, spin–orbit coupling could lower the edge by anything from almost nothing to about 1.2 eV, and no value from this spectrum is corrected for that. If p, d or f levels of uranium form a band edge, spin–orbit coupling mixes them, which can brighten a weak or forbidden transition, though not one that parity forbids. r²SCAN+rVV10 misplaces the f levels of uranium, so the transitions from or to them are unreliable.", "The remaining notes are on the crystal's structure and ground state.", "The magnetic order is undecided, since the lowest states are too close to rank with confidence.", "The gap depends on the order: in r²SCAN+rVV10 and on the same k-points, another state, with a net moment of 1.0 μB per formula unit, has a gap that is 0.10 eV narrower."]}, "run_times": {"this_property": ["HSE06 single point with band energies, 2 runs (32 atoms, 3×3×3 k-mesh, bands at 7 k-points, spin-polarised): 5.8 to 8.2 min each on 32 vCPUs (Intel Xeon).", "PBEsol+U single point, 2 runs (32 atoms, 8 k-points, spin-polarised): 25 to 28 s each on 4 vCPUs (Intel Xeon).", "PBEsol+U search for the lowest filling of the orbitals (32 atoms, 8 k-points, spin-polarised, light settings): 2.9 min on 4 vCPUs (Intel Xeon).", "r²SCAN+rVV10 single point with independent-particle optics, 2 runs (32 atoms, 90 k-points, spin-polarised): 2.8 min (1 k-point for the optics, 96 empty bands) and 32 min (157 empty bands, k·p interpolation between the k-points) on 16 vCPUs (Intel Xeon).", "Together these used 17 vCPU-hours."]}}